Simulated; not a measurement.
{"formula": "Ba2AgAu6Sn", "space_group": "C2/m", "property": "relaxed structure and formation energy", "method": {"name": "r²SCAN", "program": "dft", "known_error": "On alloys and other crystals with few anions or none in our tests, it missed measured formation enthalpies by 0.05 eV per atom and volumes by 1.5% on average. Its competing phases and elements may have used any of our builds. Put on one zero, their energies agreed within 0.13 meV per atom in nine of ten, but about one magnetic run in fifty ended in another state."}, "notes": ["A learned potential took the relaxation's first steps, and DFT finished it. No distortion of lower symmetry was looked for, except any that an order of spins or orbitals brings, so the crystal may be unstable against one.", "The values with spin–orbit coupling rest on a further run, with no atom moved. All the others leave it out.", "The hull is built from a list of measured and predicted phases of these elements, in the same method. Most of those were relaxed by a learned potential and then loosely by DFT, which in a few left the potential's cell as it was.", "In our tests the cohesive energies of 22 transition metals missed by 0.4 eV per atom on average, and a compound carries its elements' errors in proportion.", "The states at the Fermi level are averaged over about 0.1 eV.", "A label such as Au1 counts that element's sites, in the structure's order.", "The formation energy is relative to bcc Ba, fcc Ag, fcc Au and grey Sn.", "Our list of phases has no other structure of this formula, so none was compared.", "r²SCAN puts grey tin, the reference for Sn, about 0.1 eV per atom too far below white tin, the metal (against the real difference in Mehl et al., arXiv:2010.07168). So a metal's formation energy can be about 0.1 eV too high for each Sn atom, as our fit to measured intermetallics also finds, with a wide scatter. That changes its energy above the hull only where elemental Sn is a competing phase."], "structure": {"cell": {"a": 13.399, "b": 5.655, "c": 9.446, "beta": 133.07}, "sites": [["Ba", "4i", 0.2578, 0, 0.8029], ["Ag", "2a", 0, 0, 0], ["Au", "4i", 0.2456, 0, 0.3957], ["Au", "8j", 0.0099, 0.2472, 0.2609], ["Sn", "2d", 0, 0.5, 0.5]], "relaxed_in": "r²SCAN", "before_relaxation": {"source": "a calculated one from the Alexandria database", "space_group": "C2/m", "cell": {"a": 13.463, "b": 5.724, "c": 9.555, "beta": 132.92}, "sites": [["Ba", "4i", 0.258, 0, 0.8008], ["Ag", "2a", 0, 0, 0], ["Au", "4i", 0.246, 0, 0.3988], ["Au", "8j", 0.0073, 0.2475, 0.2583], ["Sn", "2d", 0, 0.5, 0.5]]}}, "values": {"formation_energy_eV_per_atom": -0.482, "energy_above_hull_meV_per_atom": 80, "cohesive_energy_eV_per_atom": 3.56, "band_gap_eV": 0.0, "states_at_fermi_level_per_eV_per_atom": 0.33, "unenhanced_sommerfeld_coefficient_mJ_per_K2_per_mol_of_atoms": 0.78, "density_g_per_cm3": 10.69, "volume_Å3_per_atom": 26.14, "magnetic_order": "none", "formation_energy_with_spin_orbit_eV_per_atom": -0.476, "band_gap_with_spin_orbit_eV": 0.0, "states_at_fermi_level_with_spin_orbit_per_eV_per_atom": 0.34, "dimensions_of_bonding": 3, "is_polar": false, "nearest_neighbours_Å": {"Au–Sn": 2.75, "Ag–Au": 2.76, "Ba–Au": 3.38}, "neighbours": {"Ba": "11 Au at 3.38 to 4.00 Å, 2 Ag at 3.71 Å and 2 Sn at 3.82 Å", "Ag": "6 Au (4 at 2.76 and 2 at 2.83 Å) and 4 Ba at 3.71 Å", "Au1": "1 Ag at 2.83 Å, 1 Sn at 2.83 Å, 6 Au (2 at 2.84, 2 at 2.96 and 2 at 3.40 Å) and 3 Ba (2 at 3.38 and 1 at 3.74 Å)", "Au2": "1 Sn at 2.75 Å, 1 Ag at 2.76 Å, 4 Au at 2.80 to 2.96 Å and 4 Ba at 3.49 to 4.00 Å", "Sn": "6 Au (4 at 2.75 and 2 at 2.83 Å) and 4 Ba at 3.82 Å"}, "lowest_mixture_of_other_formulas": [{"formula": "BaAu5", "space_group": "P6/mmm", "share_of_atoms": 0.333, "formation_energy_eV_per_atom": -0.486, "structure_is_from": "the Materials Project"}, {"formula": "BaAu2", "space_group": "P6/mmm", "share_of_atoms": 0.283, "formation_energy_eV_per_atom": -0.816, "structure_is_from": "the Materials Project"}, {"formula": "BaAu2Sn2", "space_group": "P4/nmm", "share_of_atoms": 0.25, "formation_energy_eV_per_atom": -0.641}, {"formula": "Ag3Au", "space_group": "Pm-3m", "share_of_atoms": 0.133, "formation_energy_eV_per_atom": -0.059, "structure_is_from": "the Materials Project"}], "energy_above_that_mixture_meV_per_atom": 80}, "notes_on_the_results": {"notes": ["No lower state came from starting with parallel spins."]}, "run_times": {"relaxation_and_ground_state": ["The learned potential PET-MAD, first guess at the structure, which DFT may not use (10 atoms): 15 s on 4 vCPUs (AMD EPYC).", "r²SCAN single point, 2 runs (10 atoms): 24 s (144 k-points, light settings) and 27 s (45 k-points, spin-polarised) on 4 vCPUs (Intel Xeon).", "r²SCAN single point, 3 runs (10 atoms): from 7 s (144 k-points, spin-polarised, light settings) to 11 s (360 k-points) on 16 vCPUs (AMD EPYC), summing to 27 s.", "r²SCAN relaxation (10 atoms, 160 k-points, 6 steps): 11 s on 16 vCPUs (AMD EPYC).", "r²SCAN single point with band energies (10 atoms, 180 k-points, bands at 258 k-points): 21 s on 16 vCPUs (AMD EPYC).", "r²SCAN single point with density of states (10 atoms, 75 k-points, 600-point k-mesh for the density of states): 16 s on 16 vCPUs (Intel Xeon).", "r²SCAN+SOC single point with density of states (10 atoms, 75 k-points, 600-point k-mesh for the density of states): 75 s on 16 vCPUs (Intel Xeon).", "Together these used 44 vCPU-minutes."]}}